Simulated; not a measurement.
{"formula": "RhIr5", "space_group": "P4/mmm", "property": "Mössbauer parameters", "of": {"nucleus": "193Ir"}, "method": {"name": "r²SCAN", "program": "dft", "known_error": "These runs use's own PAW data, which differ from the ground state's."}, "notes": ["Spin–orbit coupling is left out, which can move the gradients at and beside Ir. In our tests it moved some heavy elements' by next to nothing, and Bi's in Bi₂Se₃ by over half."], "caution": "Some of these results are doubtful; see the notes after them.", "values": {"sites": {"Ir1": {"isomer_shift_mm_per_s": 0.02, "quadrupole_splitting_mm_per_s": 0.04, "Vzz_1e21_V_per_m2": 0.24, "asymmetry": 0, "Vzz_axis": "along c"}, "Ir2": {"isomer_shift_mm_per_s": 0.09, "quadrupole_splitting_mm_per_s": -0.04}, "Ir3": {"isomer_shift_mm_per_s": 0.25, "quadrupole_splitting_mm_per_s": 0.14, "Vzz_1e21_V_per_m2": 0.92, "asymmetry": 0, "Vzz_axis": "along c"}}, "mean_isomer_shift_mm_per_s": 0.14}, "structure": {"cell": {"a": 2.713, "c": 11.511}, "sites": [["Rh", "1a", 0, 0, 0], ["Ir", "1d", 0.5, 0.5, 0.5], ["Ir", "2g", 0, 0, 0.3322], ["Ir", "2h", 0.5, 0.5, 0.167]], "relaxed_in": "r²SCAN", "starting_structure": "a calculated one from the Alexandria database"}, "ground_state": {"method": "r²SCAN", "program": "dft", "energy_above_hull_meV_per_atom": 6, "magnetic_order": "none"}, "notes_on_the_results": {"notes": ["The parameters are for atoms at rest. Velocities are for the γ ray of 73 keV. The splitting has the sign of eQVzz, for the ground level's tabulated quadrupole moment Q of +751 mb (Stone, IAEA, INDC(NDS)-0833, 2021). A site's number counts its element's sites in the structure's order.", "At Ir1, a coarser mesh of k-points changes the quadrupole splitting by 0.01 mm/s.", "At Ir2, a coarser mesh of k-points changes the quadrupole splitting by 0.03 mm/s.", "So its gradient, in 10²¹ V/m², isn't given as a value: Vzz = −0.24 along c and η = 0.", "At Ir3, a coarser mesh of k-points changes the quadrupole splitting by 0.02 mm/s.", "By Löwdin's projections in the DFT code, Ir1's d orbitals hold 7.86 electrons, and dxy + dx²−y² − (dxz + dyz)/2 − dz² is 0.00, with z along the axis of Vzz; Ir2's d orbitals hold 7.85 electrons, and dxy + dx²−y² − (dxz + dyz)/2 − dz² is +0.01, with z along the axis of Vzz; Ir3's d orbitals hold 7.85 electrons, and dxy + dx²−y² − (dxz + dyz)/2 − dz² is −0.01, with z along the axis of Vzz. These counts move charge from anions to cations, so they compare only between sites with like neighbours, and to about 0.03 electron. A positive imbalance makes Vzz more positive, but uneven p orbitals, which aren't counted, often outweigh it.", "The isomer shift is against Ir metal, from the density at the nucleus by a straight line that is fitted to the measured shifts of 7 sites. So few sites make the known error itself unsure, and five of them are complex ions, which we calculated in salts of our own choice."]}, "run_times": {"this_property": ["r²SCAN single point with electric field gradients (6 atoms, 4,410 k-points): 59 s on 4 vCPUs (Intel Xeon).", "r²SCAN single point with electric field gradients on a coarser k-mesh as a check (6 atoms, 2,166 k-points): 15 s on 4 vCPUs (Intel Xeon).", "r²SCAN single point (6 atoms, 972 k-points): 18 s on 4 vCPUs (AMD EPYC).", "Together these used 6.1 vCPU-minutes."]}}